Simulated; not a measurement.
{"formula": "LiTlBr4", "space_group": "I-4", "property": "band gap", "method": {"name": "HSE06, without phonons or spin–orbit coupling, but for the values that name the coupling", "program": "dft", "known_error": "In our tests on 150 semiconductors to which it gave 1 to 4 eV, HSE06 missed the measured gap by 0.3 eV on average, and was up to about 1 eV too narrow in ionic ones."}, "notes": ["The change that spin–orbit coupling makes to the gap is from HSE06 made self-consistent with it.", "In our tests on 16 gaps under 4 eV, HSE06 with the coupling was 0.2 eV narrower than measured on average, and it can be 1 eV narrower in an ionic crystal."], "structure": {"cell": {"a": 5.722, "c": 11.48}, "sites": [["Li", "2a", 0, 0, 0], ["Tl", "2c", 0, 0.5, 0.25], ["Br", "8g", 0.2712, 0.2455, 0.1196]], "relaxed_in": "r²SCAN+rVV10", "starting_structure": "a calculated one from the Alexandria database"}, "values": {"band_gap_eV": 2.83, "gap_type": "direct", "valence_top_at": "Γ", "conduction_bottom_at": "Γ", "least_direct_gap_eV": 2.83, "band_gap_with_spin_orbit_eV": 2.68, "least_direct_gap_with_spin_orbit_eV": 2.68}, "ground_state": {"method": "r²SCAN+rVV10", "program": "dft", "energy_above_hull_meV_per_atom": 25, "band_gap_eV": 2.08, "band_gap_with_spin_orbit_eV": 1.95, "magnetic_order": "none"}, "notes_on_the_results": {"notes": ["The remaining notes are on the crystal's structure and ground state.", "Another structure of this formula, one built by analogy with a form of LiGaBr₄, in space group P2_1/c, lies 6 meV per atom below the crystal."]}, "run_times": {"this_property": ["HSE06 single point with band energies (6 atoms, 4×4×4 k-mesh, bands at 1 k-point): 11 s on 16 vCPUs (Intel Xeon).", "HSE06 single point (6 atoms, 16 k-points): 7 s on 16 vCPUs (AMD EPYC).", "HSE06+SOC single point (6 atoms, 16 k-points): 24 s on 16 vCPUs (Intel Xeon).", "Together these used 11 vCPU-minutes."]}}